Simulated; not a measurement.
{"formula": "C22H32N4O4", "space_group": "P-1", "property": "Bader charges", "method": {"name": "r²SCAN+rVV10, with Bader's analysis of the density", "program": "our DFT code", "known_error": "In our tests on over 100 crystals, our DFT code's and VASP's mean charges of an element differed by 0.01 e in the median, and by about 0.3 e at most, in perchlorates, where our DFT code's match a calculation with all the electrons."}, "notes": ["Sites are numbered by element in the order of the structure's list, and are given only where an element's atoms differ by 0.05 e or more.", "A Bader charge is not an oxidation state: in a salt it's usually smaller, and in an alloy it also counts how the atoms share the space.", "Our own script averages the atoms' charges, and gives any maximum of the density on a bond between two like atoms of a non-metal or metalloid to those atoms.", "The remaining notes are on the crystal's structure and ground state.", "In a crystal of molecules, the gap in r²SCAN+rVV10 was typically 35 to 45% narrower than by G₀W₀ in our tests."], "values": {"mean_charges_e": {"C": 0.24, "H": 0.15, "O": -1.26, "N": -1.25}, "charges_of_unlike_sites_e": {"C1": 0.35, "C2": -0.02, "C3": -0.04, "C4": -0.02, "C5": 0.57, "C6": 1.51, "C7": -0.01, "C8": -0.04, "C9": 0.01, "C10": 0.0, "C11": 0.36, "H1": 0.04, "H2": 0.49, "H3": 0.05, "H4": 0.05, "H5": 0.02, "H6": 0.06, "H7": 0.0, "H8": -0.01, "H9": 0.42, "H10": 0.06, "H11": 0.62, "H12": 0.02, "H13": 0.4, "H14": 0.09, "H15": 0.04, "H16": 0.0, "N1": -1.34, "N2": -1.15}, "mean_basin_volumes_Å3": {"C": 9.1, "H": 5.6, "O": 16.8, "N": 14.0}}, "structure": {"cell": {"a": 4.97, "b": 8.796, "c": 12.317, "alpha": 105.65, "beta": 91.33, "gamma": 89.87}, "sites": [["C", "2i", 0.0477, 0.366, 0.3183], ["C", "2i", 0.0898, 0.8737, 0.8204], ["C", "2i", 0.0774, 0.808, 0.4448], ["C", "2i", 0.1302, 0.7158, 0.7666], ["C", "2i", 0.1299, 0.0462, 0.2106], ["C", "2i", 0.1837, 0.6435, 0.3999], ["C", "2i", 0.2653, 0.2867, 0.3503], ["C", "2i", 0.3048, 0.128, 0.2972], ["C", "2i", 0.3482, 0.3596, 0.0071], ["C", "2i", 0.352, 0.5116, 0.1028], ["C", "2i", 0.3881, 0.3961, 0.8946], ["H", "2i", 0.1414, 0.1873, 0.552], ["H", "2i", 0.1998, 0.4398, 0.6233], ["H", "2i", 0.1493, 0.8805, 0.3919], ["H", "2i", 0.1598, 0.8575, 0.53], ["H", "2i", 0.1591, 0.2955, 0.0055], ["H", "2i", 0.2265, 0.9367, 0.8873], ["H", "2i", 0.1836, 0.5869, 0.0915], ["H", "2i", 0.2194, 0.4703, 0.8804], ["H", "2i", 0.2164, 0.1899, 0.8013], ["H", "2i", 0.3027, 0.655, 0.7899], ["H", "2i", 0.3419, 0.8476, 0.1776], ["H", "2i", 0.3258, 0.485, 0.1836], ["H", "2i", 0.4137, 0.274, 0.7279], ["H", "2i", 0.4017, 0.3477, 0.4175], ["H", "2i", 0.4753, 0.0669, 0.3221], ["H", "2i", 0.5108, 0.281, 0.0199], ["O", "2i", 0.1603, 0.8924, 0.157], ["O", "2i", 0.4294, 0.6196, 0.3912], ["N", "2i", -0.0029, 0.5279, 0.3691], ["N", "2i", 0.3945, 0.2479, 0.8031]], "relaxed_in": "r²SCAN+rVV10", "starting_structure": "a measured one from the Crystallography Open Database"}, "ground_state": {"method": "r²SCAN+rVV10", "program": "our DFT code", "energy_above_hull_meV_per_atom": 117, "magnetic_order": "none"}, "notes_on_the_results": {"notes": ["The basins leave out 3% of the cell, where the density is under 0.001 electrons per bohr³.", "The remaining notes are on the crystal's structure and ground state.", "Its volume ends 5% smaller than in the measured structure from which it began. The calculation leaves out thermal and zero-point expansion."]}, "run_times": {"this_property": ["Our DFT code, r²SCAN+rVV10 single point with Bader charges (62 atoms, 90 k-points): 31 s on 16 vCPUs (AMD EPYC)."]}}